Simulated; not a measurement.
{"formula": "AgVO3·H2O", "space_group": "Pnma", "property": "point defect", "of": {"defect": "N on O's site", "site": ["O", "4c", 0.1243, 0.25, 0.9453]}, "method": {"name": "HSE06 supercell at one k-point, with the atoms held where r²SCAN+rVV10 left them after a search in PBEsol, and corrected for its size", "program": "VASP 6.6.1, with our DFT code for the band gap and the permittivities, and pydefect 0.10.1 for the correction", "known_error": "Only two deep acceptors' levels were checked, which were 0.06 and 0.13 eV deeper than measured; it binds localised holes less deeply than our study in r²SCAN, by up to 2 eV in the widest gaps."}, "notes": ["Each charge's spin was chosen at a k-point that splits degenerate levels, and in PBEsol unless another came close there, so a higher one may be the true one. Only the nearest neighbours are listed, so longer bonds may be left out.", "In such a compound of V, HSE06's gap may be too wide as well as too narrow, and the levels' depths err with it.", "The remaining notes are on the crystal's structure and ground state.", "r²SCAN+rVV10 puts Cu's and Ag's filled d levels too high, so such a compound's gap is typically 0.8 to 1.5 eV too narrow, and can close."], "caution": "Some of these results are doubtful; see the notes after them.", "values": {"host_band_gap_eV": 3.33, "stable_charges": [1, 0, -1], "transition_levels": [{"charges": "+1/0", "above_valence_band_eV": 0.51, "below_conduction_band_eV": 2.82}, {"charges": "0/-1", "above_valence_band_eV": 1.27, "below_conduction_band_eV": 2.06}]}, "structure": {"cell": {"a": 6.565, "b": 3.69, "c": 15.382}, "sites": [["Ag", "4c", 0.0861, 0.25, 0.0941], ["V", "4c", 0.3804, 0.25, 0.9387], ["O", "4c", 0.0842, 0.25, 0.4685], ["O", "4c", 0.1243, 0.25, 0.9453], ["O", "4c", 0.1995, 0.25, 0.2282], ["O", "4c", 0.4513, 0.25, 0.8372], ["H", "8d", 0.1427, 0.0449, 0.2608]], "relaxed_in": "r²SCAN+rVV10", "starting_structure": "a measured one from the Crystallography Open Database"}, "ground_state": {"method": "r²SCAN+rVV10", "program": "our DFT code", "energy_above_hull_meV_per_atom": 57, "magnetic_order": "none"}, "notes_on_the_results": {"notes": ["Charges from +1 to −1 were calculated, in a supercell of 128 atoms whose images lie 9.9 Å apart. There, at one mean-value k-point, away from Γ, VASP relaxed 13 defect structures with PBEsol, and then, with r²SCAN+rVV10, the best at each charge that the defect held. A relaxation stops, often at its first step in the second functional, once it is predicted to gain under 4 meV more in the first or 8 meV in the second, and that gain is counted. One that runs out of steps may have up to 50 meV left. The size correction (after Kumagai and Oba) uses a static permittivity taken as 6.3 to 14.6 by axis. In our DFT code's perturbation theory with r²SCAN a polar vibration is too near zero in frequency to fix the permittivity, and that vibration is taken as real and very soft. Of three sites it is on the one that is lowest at a charge of −1, by 1.10 and 1.13 eV in PBEsol. Its other charges were started only there, and on another site its levels may differ. Of the four sites that O has, only three were calculated.", "VASP then ran HSE06 on four of the defect's structures and on the perfect cell, with the atoms held. Those are the states that were stable in r²SCAN or might become so, and the hybrid hasn't tested any other charge. The valence-band top is the perfect cell's highest level, moved by r²SCAN's step from its k-point to the true top, and the gap of 3.3 eV is HSE06's by our DFT code.", "As the Fermi level rises through the gap, the defect's charge goes from +1 to 0, then −1. (+1/0) lies 0.51 eV above the valence-band top and 2.82 eV below the conduction-band bottom. (0/−1) lies 1.27 eV above the valence-band top and 2.06 eV below the conduction-band bottom.", "Counting from the valence-band top, the study from r²SCAN+rVV10's energies, in the same gap, has (+1/0) unsettled at 0.79 eV; (0/−1) at 1.47 eV. That study's energy at a charge of 0 isn't plain r²SCAN's, whose self-interaction tends to spread a carrier. The trapped hole's energy is taken from its orbital, as calculated in the same structure without that carrier.", "At a charge of −1, it has 1 V at 1.71 Å, where O had 1 V at 1.68 Å, and lies 0.4 Å off the site. At a charge of 0, with one unpaired electron and 63% of the atoms' spin on one Ag and one N, it has 1 V at 1.75 Å and 3 Ag at 2.04 to 2.11 Å, where O had 1 V at 1.68 Å, and lies 0.4 Å off the site. At a charge of +1, with two unpaired electrons and 70% of the atoms' spin on three Ag and one N, it has 1 V at 1.83 Å and 3 Ag at 2.05 Å, where O had 1 V at 1.68 Å, and lies 0.3 Å off the site, and 2 Ag atoms have moved 0.8 Å towards the defect's site.", "At a charge of +1, HSE06 leaves a force of 1.4 eV/Å, net of any in the perfect cell, on an atom, so that state might gain up to some tenths of an eV by relaxing. With self-interaction taken out, the study in r²SCAN traps a hole 1.47 eV from the valence-band top, at a charge of 0. Methods can differ by half an eV or more on such a carrier, even on one structure.", "The remaining notes are on the crystal's structure and ground state.", "The crystal's relaxation moved far from the starting structure.", "Its volume ends 9% smaller and its cell's a ends 8% shorter than in the measured structure from which it began. The calculation leaves out thermal and zero-point expansion."]}, "run_times": {"this_property": ["Our DFT code, r²SCAN single point (32 atoms, 24 k-points): 12 s on 4 vCPUs (AMD EPYC).", "Our DFT code, r²SCAN single point (32 atoms, 108 k-points): 17 s on 16 vCPUs (AMD EPYC).", "Our DFT code, r²SCAN single point with band energies, 3 runs (32 atoms, 24 k-points): from 10 s (bands at 25 k-points) to 14 s (bands at 36 k-points) on 16 vCPUs (AMD EPYC), summing to 38 s.", "Our DFT code, HSE06 single point with band energies (32 atoms, 24 k-points, bands at 3 k-points): 2.7 min on 16 vCPUs (AMD EPYC).", "Our DFT code, r²SCAN single point with band energies (32 atoms, 64 k-points, bands at 4 k-points): 9 s on 16 vCPUs (AMD EPYC).", "Our DFT code, r²SCAN DFPT Γ-point phonons, permittivity and Born charges with their ground state (32 atoms, 40 k-points, further k-points of its own for the field's response): 76 s on 16 vCPUs (AMD EPYC).", "pydefect, finite-size charge corrections, 21 runs: 2 to 6 s each on 4 vCPUs (AMD EPYC), summing to 62 s.", "Its runs, timed or not, include those on the perfect crystal, and the semilocal search for the defect's structures."]}}